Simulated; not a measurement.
{"formula": "Ba2GeP2", "space_group": "P2_1/c", "property": "surface energy and band edges", "of": {"face": "(0 1 0)", "termination": "Ba, with Ba at 0.19 Å and 2 P at 0.62 Å beneath it as cut"}, "method": {"name": "r²SCAN+rVV10 on a slab, with HSE06 for the band edges that are marked so", "program": "dft", "known_error": "In our tests on ten faces, ionisation energies were on average 0.4 eV off in HSE06 and 0.8 in r²SCAN, and up to 1.1 and 1.7 too low (MgO), and seven faces' affinities 0.3 and 0.4 eV off on average, and up to 0.9 and 1.2; the surface energy is untested."}, "notes": ["The cut breaks 13.0 Ba–P (3.20 to 3.40 Å) bonds per nm², for the two new faces together.", "The slab is bare and stoichiometric. A learned potential (PET-OMat) chose its cut and starting positions, from which r²SCAN+rVV10 relaxed it, with its middle held. A reconstruction may have been missed."], "caution": "The crystal's structure or ground state is in some doubt; see the notes after the results.", "structure": {"cell": {"a": 8.561, "b": 9.536, "c": 7.493, "beta": 105.97}, "sites": [["Ba", "4e", 0.0077, 0.1427, 0.2611], ["Ba", "4e", 0.4805, 0.6628, 0.0993], ["Ge", "4e", 0.357, 0.0296, 0.9737], ["P", "4e", 0.2369, 0.5988, 0.6582], ["P", "4e", 0.2446, 0.096, 0.6726]], "relaxed_in": "r²SCAN+rVV10", "starting_structure": "a calculated one from the Materials Project", "slab": {"atoms": 60, "thickness_A": 28.6, "surface_cell": {"a": 7.49, "b": 8.56, "gamma": 106.0}}}, "values": {"surface_energy_J_per_m2": 0.78, "ionisation_energy_eV": 2.55, "electron_affinity_eV": 1.89, "ionisation_energy_hse06_eV": 2.65, "electron_affinity_hse06_eV": 1.72, "gap_at_face_eV": 0.66, "tensile_surface_stress_averaged_over_directions_N_per_m": 0.4, "outer_atoms_move_out_from_slab_middle_A": {"Ba": -0.1}}, "ground_state": {"method": "r²SCAN+rVV10", "program": "dft", "energy_above_hull_meV_per_atom": 0, "magnetic_order": "none"}, "notes_on_the_results": {"notes": ["Another cut of this face gives 0.83 J/m².", "The remaining notes are on the crystal's structure and ground state.", "At its size, the gap in r²SCAN+rVV10 is typically 20 to 40% too narrow, by our tests, and can be under half the real one."]}, "run_times": {"this_property": ["The learned potential PET-OMat, first guess at the structure, which DFT may not use (20 atoms): 13 s on 4 vCPUs (Intel Xeon).", "The learned potential PET-OMat, screening and relaxations of candidate slabs, 3 runs (at most 128 atoms): from 45 s (1 face) to 8.2 min (14 faces) on 16 vCPUs, summing to 11 min.", "r²SCAN+rVV10 relaxation in a fixed cell, 8 runs (cell with vacuum): from 44 s (40 atoms, 6 k-points, 6 steps) to 84 s (60 atoms, 9 k-points, 5 steps) on 16 vCPUs (AMD EPYC), summing to 7.9 min.", "r²SCAN+rVV10 single point, 15 runs: from 10 s (20 atoms, 60 k-points) to 74 s (60 atoms, 16 k-points, cell with vacuum) on 16 vCPUs (AMD EPYC), summing to 7.9 min.", "r²SCAN+rVV10 single point with band energies, 5 runs: from 11 s (20 atoms, 36 k-points, bands at 1 k-point) to 3.1 min (60 atoms, 16 k-points, bands at 20 k-points, cell with vacuum) on 16 vCPUs (AMD EPYC), summing to 8.2 min.", "HSE06 single point with band energies (20 atoms, 36 k-points, bands at 2 k-points): 39 s on 32 vCPUs (AMD EPYC).", "HSE06 single point, 4 runs (40 atoms, cell with vacuum): from 24 min (6 k-points) to 89 min (4 k-points) on 16 vCPUs (AMD EPYC), summing to 3.3 h.", "Together these used 63 vCPU-hours.", "These runs were for 4 cuts of its faces together."]}}